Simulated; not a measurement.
{"series": "A metal's adatom takes a ligand from the terrace and desorbs (the metal and its face: Mo on Mo(110); the element that it takes: Cl; its other ligands, which are O atoms: 2; the atoms of that element on the cell's terrace: 6)", "what_changes": "the atoms of that element that it already has", "about": "These values are gathered from the members' own records, and the series may have further members that aren't given here. A pair of members is compared in the methods that have both. The methods disagree on it if two put it in opposite orders, each by more than any stated margin, and it's otherwise too close to tell if one is within that margin. Signs are counted likewise. A percentage is null where the mean size is within the margin. Agreement between methods doesn't show that they're right.", "quantities": [{"quantity": "the barrier to the ligand's uptake, from the lowest earlier minimum, in eV", "methods_and_checks": ["Plane-wave PAW DFT on slabs in the DFT code, with no zero-point terms. A learned potential proposed the structures, r²SCAN+rVV10 converged them, and any other method is a single point on those. This sort of step hasn't been checked against measurements. In a related check of 14 measured bonds of H, O, Cl and I atoms to metals, r²SCAN+rVV10 overbound by a mean 12% (28% in the four with a halogen), where RPBE erred by 5%. RPBE has no dispersion term, so can put a state that dispersion binds, as it does a large adsorbed molecule, far too high. The methods' agreement is therefore also counted without it. Each member's path starts from just one arrangement. So a difference of several tenths of an eV, or as much as a barrier itself, may only reflect the side from which the ligand comes, or a missed path."], "members": [{"member": "0", "note": "Its own record lists a doubt. It counts from a form of the surface 0.26 eV below the prepared one. One of its adsorbed product's ligands still sits in a hollow of the terrace. Its path ends 0.37 eV above the lowest adsorbed product found.", "r²SCAN+rVV10": 0.08, "rev-vdW-DF2": 0.1, "RPBE": 0.06}, {"member": "1", "note": "Its own record lists a doubt. It counts from a form of the surface 0.17 eV below the prepared one. One of its adsorbed product's ligands still sits in a hollow of the terrace.", "r²SCAN+rVV10": 0.13, "rev-vdW-DF2": 0.11, "RPBE": 0.14}], "agreement": {"margin": 0.03, "all methods but RPBE": {"on_each_member's_sign": {"agree": 2, "disagree": 0}, "on_each_pair's_order": {"agree": 0, "disagree": 0, "too_close_to_tell": 1}}, "all methods": {"on_each_member's_sign": {"agree": 2, "disagree": 0}, "on_each_pair's_order": {"agree": 0, "disagree": 0, "too_close_to_tell": 1}}, "rev-vdW-DF2 against r²SCAN+rVV10": {"on_each_member's_sign": {"agree": 2, "disagree": 0}, "on_each_pair's_order": {"agree": 0, "disagree": 0, "too_close_to_tell": 1}, "mean_difference": 0.0, "mean_absolute_difference_as_percent_of_the_mean_size": 19.0, "mean_absolute_difference_in_changes_between_members_as_percent_of_their_mean_size": 80.0}, "RPBE against r²SCAN+rVV10": {"on_each_member's_sign": {"agree": 2, "disagree": 0}, "on_each_pair's_order": {"agree": 1, "disagree": 0}, "mean_difference": -0.005, "mean_absolute_difference_as_percent_of_the_mean_size": 14.3, "mean_absolute_difference_in_changes_between_members_as_percent_of_their_mean_size": 60.0}}}, {"quantity": "the reaction energy of the ligand's uptake, to the lowest adsorbed product found, in eV", "methods_and_checks": ["Plane-wave PAW DFT on slabs in the DFT code, with no zero-point terms. A learned potential proposed the structures, r²SCAN+rVV10 converged them, and any other method is a single point on those. This sort of step hasn't been checked against measurements. In a related check of 14 measured bonds of H, O, Cl and I atoms to metals, r²SCAN+rVV10 overbound by a mean 12% (28% in the four with a halogen), where RPBE erred by 5%. RPBE has no dispersion term, so can put a state that dispersion binds, as it does a large adsorbed molecule, far too high. The methods' agreement is therefore also counted without it."], "members": [{"member": "0", "note": "Its own record lists a doubt. It counts from a form of the surface 0.26 eV below the prepared one. One of its adsorbed product's ligands still sits in a hollow of the terrace.", "r²SCAN+rVV10": -0.31, "rev-vdW-DF2": -0.24}, {"member": "1", "note": "Its own record lists a doubt. It counts from a form of the surface 0.17 eV below the prepared one. One of its adsorbed product's ligands still sits in a hollow of the terrace. r²SCAN+rVV10 chose that product, and in RPBE the path's end is lower.", "r²SCAN+rVV10": -0.12, "rev-vdW-DF2": -0.11, "RPBE": 0.04}]}, {"quantity": "the desorption energy of the lowest adsorbed product found, in eV", "methods_and_checks": ["Plane-wave PAW DFT on slabs in the DFT code, with no zero-point terms. A learned potential proposed the structures, r²SCAN+rVV10 converged them, and any other method is a single point on those. This sort of step hasn't been checked against measurements. In a related check of 14 measured bonds of H, O, Cl and I atoms to metals, r²SCAN+rVV10 overbound by a mean 12% (28% in the four with a halogen), where RPBE erred by 5%. RPBE has no dispersion term, so can put a state that dispersion binds, as it does a large adsorbed molecule, far too high. The methods' agreement is therefore also counted without it."], "members": [{"member": "0", "note": "Its own record lists a doubt. One of its adsorbed product's ligands still sits in a hollow of the terrace.", "r²SCAN+rVV10": 5.63, "rev-vdW-DF2": 5.11, "RPBE": 3.21}, {"member": "1", "note": "Its own record lists a doubt. One of its adsorbed product's ligands still sits in a hollow of the terrace. r²SCAN+rVV10 chose that product, and in RPBE the path's end is lower.", "r²SCAN+rVV10": 5.08, "rev-vdW-DF2": 4.45, "RPBE": 2.15}], "agreement": {"margin": 0.03, "all methods but RPBE": {"on_each_member's_sign": {"agree": 2, "disagree": 0}, "on_each_pair's_order": {"agree": 1, "disagree": 0}}, "all methods": {"on_each_member's_sign": {"agree": 2, "disagree": 0}, "on_each_pair's_order": {"agree": 1, "disagree": 0}}, "rev-vdW-DF2 against r²SCAN+rVV10": {"on_each_member's_sign": {"agree": 2, "disagree": 0}, "on_each_pair's_order": {"agree": 1, "disagree": 0}, "mean_difference": -0.575, "mean_absolute_difference_as_percent_of_the_mean_size": 10.7, "mean_absolute_difference_in_changes_between_members_as_percent_of_their_mean_size": 20.0}, "RPBE against r²SCAN+rVV10": {"on_each_member's_sign": {"agree": 2, "disagree": 0}, "on_each_pair's_order": {"agree": 1, "disagree": 0}, "mean_difference": -2.67, "mean_absolute_difference_as_percent_of_the_mean_size": 50.0, "mean_absolute_difference_in_changes_between_members_as_percent_of_their_mean_size": 92.7}}}, {"quantity": "the reaction energy, to the product in the gas, in eV", "methods_and_checks": ["Plane-wave PAW DFT on slabs in the DFT code, with no zero-point terms. A learned potential proposed the structures, r²SCAN+rVV10 converged them, and any other method is a single point on those. This sort of step hasn't been checked against measurements. In a related check of 14 measured bonds of H, O, Cl and I atoms to metals, r²SCAN+rVV10 overbound by a mean 12% (28% in the four with a halogen), where RPBE erred by 5%. RPBE has no dispersion term, so can put a state that dispersion binds, as it does a large adsorbed molecule, far too high. The methods' agreement is therefore also counted without it."], "members": [{"member": "0", "note": "Its own record lists a doubt. It counts from a form of the surface 0.26 eV below the prepared one. One of its adsorbed product's ligands still sits in a hollow of the terrace.", "r²SCAN+rVV10": 5.32, "rev-vdW-DF2": 4.87, "RPBE": 2.76}, {"member": "1", "note": "Its own record lists a doubt. It counts from a form of the surface 0.17 eV below the prepared one. One of its adsorbed product's ligands still sits in a hollow of the terrace.", "r²SCAN+rVV10": 4.96, "rev-vdW-DF2": 4.33, "RPBE": 2.19}], "agreement": {"margin": 0.03, "all methods but RPBE": {"on_each_member's_sign": {"agree": 2, "disagree": 0}, "on_each_pair's_order": {"agree": 1, "disagree": 0}}, "all methods": {"on_each_member's_sign": {"agree": 2, "disagree": 0}, "on_each_pair's_order": {"agree": 1, "disagree": 0}}, "rev-vdW-DF2 against r²SCAN+rVV10": {"on_each_member's_sign": {"agree": 2, "disagree": 0}, "on_each_pair's_order": {"agree": 1, "disagree": 0}, "mean_difference": -0.54, "mean_absolute_difference_as_percent_of_the_mean_size": 10.5, "mean_absolute_difference_in_changes_between_members_as_percent_of_their_mean_size": 50.0}, "RPBE against r²SCAN+rVV10": {"on_each_member's_sign": {"agree": 2, "disagree": 0}, "on_each_pair's_order": {"agree": 1, "disagree": 0}, "mean_difference": -2.67, "mean_absolute_difference_as_percent_of_the_mean_size": 51.8, "mean_absolute_difference_in_changes_between_members_as_percent_of_their_mean_size": 58.3}}}]}